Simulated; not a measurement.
{"formula": "Bi1.25Cr0.75Te3", "space_group": "R-3m", "property": "random alloy", "of": {"alloy": "(Bi1-xCrx)2Te3", "x": 0.375}, "method": {"name": "r²SCAN+rVV10 on a special quasirandom cell of 60 atoms, at 0 K and without the entropy of mixing; the gap is HSE06's without spin–orbit coupling, from that cell's highest filled level to its lowest empty one", "program": "The DFT code, and icet 4.0 for the arrangement", "known_error": "In our tests on 44 magnetic insulators of 3d metals, HSE06 missed the measured gap, mostly an edge of absorption, by 0.7 eV on average, and was usually too wide."}, "notes": ["The gap is that of one small arrangement, whose outermost levels may lie on a few atoms, so it can differ in a larger cell.", "Without a U, r²SCAN's gap in a compound with moments on an open d shell can be several times too narrow, or missing.", "HSE06 can hold up the moments of an open d shell, and open a false gap in a compound that is really a metal, or make a real gap far too wide.", "r²SCAN+rVV10 can choose the wrong magnetic order for an end member, or give one to a crystal that really has none.", "Spin–orbit coupling is left out, which may narrow the gap.", "The distances are means over each shared site's 6 nearest atoms."], "structure": {"cell": {"a": 4.22, "c": 30.876}, "sites": [[{"Bi": 0.625, "Cr": 0.375}, "6c", 0, 0, 0.396], ["Te", "3a", 0, 0, 0], ["Te", "6c", 0, 0, 0.2192]], "relaxed_in": "r²SCAN+rVV10", "starting_structure": "one between the relaxed Bi2Te3 and Cr2Te3, both begun in the structure of Bi2Te3, which is a measured one from the Crystallography Open Database"}, "values": {"band_gap_eV": 0.47, "mixing_energy_meV_per_atom": 17.3, "interaction_parameter_eV_per_shared_site": 0.184, "formation_energy_eV_per_atom": -0.291, "net_spin_moment_μB_per_atom": 0.45, "mean_sizes_of_spin_moments_in_atomic_spheres_μB": {"Cr": 3.28, "Te": 0.1}, "density_g_per_cm3": 7.15, "volume_Å3_per_atom": 31.74, "volume_above_vegards_law_percent": 1.9, "mean_nearest_neighbour_distances_Å": {"Bi–Te": 3.14, "Cr–Te": 2.82}}, "ground_state": {"method": "r²SCAN+rVV10", "program": "dft", "energy_above_hull_meV_per_atom": 46}, "notes_on_the_results": {"notes": ["Among measured and predicted phases the hull is of another form of Bi2Te3 (R-3m) and Cr2Te3 (P-31c), and lies 29 meV per atom below the end members in this structure, from which the mixing energy is taken.", "The cell's spins were started in the ferromagnetic order that was found for Cr2Te3. No other start was tried, so a lower state may exist, and a real alloy's spins may be disordered. The mixing energy is taken from each end member's own lowest state, which for Bi2Te3 has no moments.", "Of its spins, 1 of the 1 on Te ended against the net moment, and none had turned over.", "The structure is the supercell's average, in Bi2Te3's symmetry, and the atoms lie up to 0.43 Å from its sites. A learned potential took the relaxation's first steps, and DFT finished it.", "The formation energy is relative to rhombohedral Bi, antiferromagnetic bcc Cr and trigonal Te."]}, "run_times": {"this_property": ["r²SCAN+rVV10 single point, 3 runs (5 atoms): from 4 s (100 k-points) to 9 s (64 k-points, spin-polarised) on 4 vCPUs, summing to 18 s.", "r²SCAN+rVV10 relaxation, 4 runs (5 atoms): from 3 s (64 k-points, 2 steps) to 19 s (338 k-points, 6 steps) on 4 vCPUs, summing to 34 s.", "r²SCAN+rVV10 single point with band energies, 2 runs (5 atoms, 144 k-points): 6 s (bands at 23 k-points) and 8 s (bands at 94 k-points) on 4 vCPUs (AMD EPYC).", "r²SCAN+rVV10+SOC single point with band energies (5 atoms, 100 k-points, bands at 6 k-points): 7 s on 4 vCPUs (AMD EPYC).", "r²SCAN+rVV10+SOC single point with band energies (5 atoms, 100 k-points, with a search for the band edges over many further k-points): 13 s on 16 vCPUs (AMD EPYC).", "The learned potential PET-OMat, first guess at the structure, which DFT may not use (5 atoms): 7 s on 4 vCPUs (Intel Xeon).", "r²SCAN+rVV10 single point, 11 runs (spin-polarised): from 10 s (5 atoms, 338 k-points, light settings) to 20 s (5 atoms, 392 k-points, light settings) on 4 vCPUs (Intel Xeon), summing to 2.5 min.", "r²SCAN+rVV10 single point, 9 runs (spin-polarised): from 8 s (10 atoms, 196 k-points, light settings) to 5.5 min (60 atoms, 48 k-points) on 16 vCPUs (Intel Xeon), summing to 8.5 min.", "r²SCAN+rVV10 relaxation, 4 runs (spin-polarised): from 8 s (5 atoms, 432 k-points, 7 steps) to 14 min (60 atoms, 3×3×3 k-mesh, 7 steps) on 16 vCPUs, summing to 14 min.", "r²SCAN+rVV10 relaxation, 2 runs (5 atoms, spin-polarised): 15 s (100 k-points, 6 steps) and 15 s (121 k-points, 3 steps) on 4 vCPUs (Intel Xeon).", "r²SCAN+rVV10 single point with band energies, 6 runs (spin-polarised): from 10 s (5 atoms, 784 k-points, bands at 8 k-points) to 27 min (60 atoms, 48 k-points, bands at 83 k-points) on 16 vCPUs (Intel Xeon), summing to 55 min.", "The learned potential PET-OMat, relaxations of the shaken end members, with the choice of their supercell (60 atoms): 16 s on 4 vCPUs (Intel Xeon).", "icet and the learned potential PET-OMat, search for a special quasirandom structure, and its relaxation to start DFT from (60 atoms): 52 s on 4 vCPUs (Intel Xeon).", "HSE06 single point with band energies, 2 runs (60 atoms, 4 k-points, bands at 3 k-points, spin-polarised): 19 to 20 min each on 32 vCPUs (Intel Xeon).", "PBEsol+U single point, 6 runs (60 atoms, 2 k-points, spin-polarised): 21 to 40 s each on 16 vCPUs (Intel Xeon), summing to 2.9 min.", "PBEsol+U search for the lowest filling of the orbitals (60 atoms, 2 k-points, spin-polarised, light settings): 76 s on 16 vCPUs (Intel Xeon).", "Together these used 43 vCPU-hours.", "Of these, the runs added for a random alloy's supercell (methods run: r²SCAN+rVV10, a learned potential, HSE06, PBEsol+U) used 43 vCPU-hours.", "A calculation may also rest on runs that weren't added for it.", "Its runs, timed or not, include those on its pure end members."]}}